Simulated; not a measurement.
{"formula": "CaVSi2O6", "space_group": "C2/c", "property": "lattice thermal conductivity", "of": {"temperature_K": 300}, "method": {"name": "the phonons' Boltzmann equation with three-phonon, four-phonon and isotope scattering but none by spins, and wave-like tunnelling between branches, on forces from r²SCAN+U", "program": "The DFT code, phono3py 4.13 and FourPhonon 1.3, with our own scripts for the force constants", "known_error": "In our test of r²SCAN near 300 K on 44 crystals that are bonded in three dimensions, it lay typically 13% above single crystals' measured values and 50% above polycrystals', and one in ten was off by a factor of 2. None of those was a metal or a magnet, or held hydrogen."}, "notes": ["The crystal is taken as perfectly ordered, and any mixing of its elements on one kind of site, as in a solid solution, would usually lower the conductivity, and greatly if their masses differ widely.", "The conductivity is a mean over directions, for the perfect lattice as it is at 0 K, whether or not that survives to this temperature.", "The force constants were fitted to the forces in 70 randomly displaced supercells, with Born charges found by perturbation theory with PBEsol+U, on the crystal as relaxed in that, with a U of 2.4 eV on V.", "The forces are those of the antiferromagnetic state that was calculated, at 0 K. Heat that the spins carry is left out, and so is their scattering of phonons. That scattering would lower the lattice's part, above all where the spins are disordered. In our test at 300 K, MnF₂, MnO and MnTe, and NiO and Fe₂O₃ with a U, came out at 0.7 to 1.4 times their measured conductivities, but Cr₂O₃ at 3.4 times.", "The strongest bonds set the cubic forces' share, which says little of a loosely held atom.", "The carriers' medians are weighted by the heat that each mode carries, and that of the free path needn't be the product of the other two. These medians follow whichever modes still carry the heat, so more scattering can raise them.", "Branches are counted from the lowest at each wavevector.", "The phonons' mesh has 350 wavevectors, and a listed mode's share of the heat is that of all its equivalent wavevectors together. The modes nearest Γ also stand for the longer waves that the mesh misses, so their shares, and those of the lowest frequencies, depend on the mesh.", "Tunnelling between branches is in the conductivity, and is left out of the shares of the heat and of the medians.", "An element's sites are numbered in the order in which the structure lists them.", "The heat capacity and the diffusivity too are the vibrations' alone.", "Wavevectors q are in the reciprocal axes of the conventional cell.", "The remaining notes are on the crystal's structure and ground state.", "In our tests on oxides, the gap in r²SCAN with a U missed measured ones by 0.5 eV on average, and was about as often too wide as too narrow.", "r²SCAN+U can choose the wrong magnetic order, or give one to a crystal that really has none."], "values": {"conductivity_W_per_m_K": 8.0, "conductivity_by_axis_W_per_m_K": {"a": 7.2, "b": 6.2, "c": 11}, "isotopically_pure_conductivity_W_per_m_K": 8.1, "conductivity_in_100_nm_grains_W_per_m_K": 5.8, "conductivity_by_axis_within_one_100_nm_grain_W_per_m_K": {"a": 5.0, "b": 4.2, "c": 8.3}, "frequency_below_which_heat_is_carried_in_100_nm_grains_cm-1": {"50%": 126, "90%": 315}, "percent_of_heat_by_the_lowest_three_branches_in_100_nm_grains": 48, "lattice_thermal_diffusivity_mm2_per_s": 3.3, "isochoric_heat_capacity_MJ_per_m3_K": 2.46, "heat_carriers": {"median_free_path_nm": 24, "median_speed_km_per_s": 3.7, "median_lifetime_ps": 5.7, "percent_of_heat_capacity_that_carries_half_the_heat": 1.2}, "frequency_below_which_heat_is_carried_cm-1": {"50%": 91, "90%": 285}, "percent_of_heat_by_frequency_cm-1": {"0 to 50": 19, "50 to 100": 36, "100 to 150": 13, "150 to 200": 11, "200 to 250": 9, "250 to 300": 4, "300 to 350": 3, "350 to 400": 1, "over 400": 5}, "percent_of_heat_by_branch": {"1": 23, "2": 21, "3": 17, "4": 4, "5": 2, "6": 2, "7 to 60": 31}, "modes_that_carry_the_most_heat": [{"branch": 3, "at": "q = (1/5, 0, 0)", "equivalent_wavevectors": 2, "frequency_cm-1": 55, "speed_km_per_s": 7.8, "lifetime_ps": 35, "percent_of_heat": 4.6}, {"branch": 1, "at": "q = (0, 1/5, 0)", "equivalent_wavevectors": 2, "frequency_cm-1": 31, "speed_km_per_s": 4.1, "lifetime_ps": 84, "percent_of_heat": 3.4}, {"branch": 1, "at": "q = (1/5, 1/5, 0)", "equivalent_wavevectors": 4, "frequency_cm-1": 37, "speed_km_per_s": 3.7, "lifetime_ps": 56, "percent_of_heat": 3.1}, {"branch": 3, "at": "q = (0, 0, 1/7)", "equivalent_wavevectors": 2, "frequency_cm-1": 79, "speed_km_per_s": 7.9, "lifetime_ps": 13, "percent_of_heat": 2.5}, {"branch": 2, "at": "q = (0, 0, 1/7)", "equivalent_wavevectors": 2, "frequency_cm-1": 40, "speed_km_per_s": 4.2, "lifetime_ps": 44, "percent_of_heat": 2.3}, {"branch": 3, "at": "q = (0, 1/5, 0)", "equivalent_wavevectors": 2, "frequency_cm-1": 51, "speed_km_per_s": 6.7, "lifetime_ps": 19, "percent_of_heat": 2.1}, {"branch": 2, "at": "q = (1/5, 0, −1/7)", "equivalent_wavevectors": 2, "frequency_cm-1": 50, "speed_km_per_s": 4.7, "lifetime_ps": 26, "percent_of_heat": 1.6}, {"branch": 2, "at": "q = (1/5, 1/5, −1/7)", "equivalent_wavevectors": 4, "frequency_cm-1": 60, "speed_km_per_s": 4.7, "lifetime_ps": 16, "percent_of_heat": 1.6}], "heat_capacity_weighted_anharmonic_linewidth_percent_of_frequency": 1.2, "cubic_forces_at_classical_thermal_displacements_percent_of_harmonic": 14, "four_phonon_percent_of_heat_carrying_phonons_scattering": 10, "tunnelling_percent_of_conductivity": 7}, "structure": {"cell": {"a": 9.926, "b": 9.01, "c": 5.236, "beta": 104.89}, "sites": [["Ca", "4e", 0, 0.2005, 0.25], ["V", "4e", 0, 0.5881, 0.25], ["Si", "8f", 0.2109, 0.0933, 0.7666], ["O", "8f", 0.1218, 0.4082, 0.1519], ["O", "8f", 0.1364, 0.2472, 0.6746], ["O", "8f", 0.1496, 0.02, 0.0068]], "relaxed_in": "r²SCAN+U (U = 1 eV on V)", "starting_structure": "a calculated one from the Materials Project"}, "ground_state": {"method": "r²SCAN+U", "program": "dft", "energy_above_hull_meV_per_atom": 0, "magnetic_order": "antiferromagnetic"}, "notes_on_the_results": {"notes": ["The conductivity would be 12% higher without four-phonon scattering, and 1% lower in the relaxation-time approximation.", "Our own correction for the longest sound waves, which phono3py's mesh samples poorly, gives 13% of the conductivity.", "The grains' walls are taken to scatter every phonon. The conductivity in grains includes 0.55 W/(m K) of tunnelling, which was calculated again with the walls' scattering added to the modes' widths. The values by axis within one grain include tunnelling.", "Tunnelling isn't calculated again for the mean values without four-phonon scattering and with one isotope of each element, but is held at 0.54 W/(m K).", "By the fitted force constants, the lowest optical mode at Γ is 105 cm⁻¹, with 65% of its kinetic energy on Ca, 16% on O and 12% on Si; and the lowest mode of the waves that double the cell, at q = (1/2, 1/2, 0), is 82 cm⁻¹, with 32% of its kinetic energy on O (14% on O3 and 13% on O1), 29% on Ca, 22% on Si and 17% on V. A mode can be low because its atoms are heavy, so these shares needn't show which atom is held most loosely.", "A separate calculation of its harmonic spectrum, by frozen waves, found no imaginary mode at its own wavevectors."]}, "run_times": {"this_property": ["Drawing of randomly displaced supercells: 2 s on 4 vCPUs (Intel Xeon).", "r²SCAN+U single point, 74 runs (spin-polarised): from 10 s (80 atoms, 4 k-points) to 49 s (100 atoms, 2×2×2 k-mesh) on 16 vCPUs (AMD EPYC), summing to 28 min.", "PBEsol+U single point (20 atoms, 48 k-points, spin-polarised): 26 s on 4 vCPUs (AMD EPYC).", "PBEsol+U single point (20 atoms, 180 k-points, spin-polarised): 21 s on 16 vCPUs (AMD EPYC).", "PBEsol+U relaxation (20 atoms, 48 k-points, spin-polarised, 6 steps): 14 s on 16 vCPUs (AMD EPYC).", "PBEsol+U single point with band energies, 2 runs (20 atoms, 180 k-points, spin-polarised): 25 s (bands at 20 k-points) and 32 s (bands at 97 k-points) on 16 vCPUs (AMD EPYC).", "PBEsol+U DFPT permittivity and Born charges with their ground state (20 atoms, 75 k-points, further k-points of its own for the field's response, spin-polarised): 74 s on 16 vCPUs (AMD EPYC).", "phono3py and FourPhonon, phonon Boltzmann transport with three-phonon scattering and randomly sampled four-phonon processes, after a fit of force constants to given forces (20 atoms, 350 three-phonon q-points): 5.5 min on 16 vCPUs (Intel Xeon).", "Together these used 9.6 vCPU-hours."]}}